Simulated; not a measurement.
{"formula": "KNa2BO3", "space_group": "Pmmn", "property": "point defect", "of": {"defect": "F on O's site", "site": ["O", "2b", 0.25, 0.75, 0.9558]}, "method": {"name": "HSE06 supercell at one k-point, with the atoms held where r²SCAN left them after a search in PBEsol, and corrected for its size", "program": "VASP 6.6.1, with our DFT code for the band gap and the permittivities, and pydefect 0.10.1 for the correction", "known_error": "Twenty donors' levels were 0.13 eV from measured ones on average, but the eight deeper than 0.1 eV were 0.3 off and the worst 1.2."}, "notes": ["Charges from +1 to −1 were calculated, in a supercell of 56 atoms whose images lie 9.9 Å apart. There, at one mean-value k-point, away from Γ, VASP relaxed eleven defect structures with PBEsol, and then, with r²SCAN, the best at each charge that the defect held. A relaxation stops, often at its first step in the second functional, once it is predicted to gain under 4 meV more in the first or 8 meV in the second, and that gain is counted. One that runs out of steps may have up to 50 meV left. The size correction (after Kumagai and Oba) uses a static permittivity of 6.1 to 6.6 by axis. Of two sites it is on the one that is lowest at a charge of +1, by 0.02 eV in PBEsol. Its other charges were started only there, and on another site its levels may differ.", "Only the nearest neighbours are listed, so longer bonds may be left out.", "The remaining notes are on the crystal's structure and ground state.", "The gap in r²SCAN is typically 20 to 30% too narrow, by our tests."], "caution": "Some of these results are doubtful; see the notes after them.", "structure": {"origin_choice": 2, "cell": {"a": 5.581, "b": 5.983, "c": 5.55}, "sites": [["K", "2a", 0.25, 0.25, 0.0779], ["Na", "4e", 0.25, 0.5208, 0.6255], ["B", "2b", 0.25, 0.75, 0.2041], ["O", "2b", 0.25, 0.75, 0.9558], ["O", "4f", 0.5371, 0.25, 0.6648]], "relaxed_in": "r²SCAN", "starting_structure": "a measured one from the Crystallography Open Database"}, "values": {"host_band_gap_eV": 4.68, "stable_charges": [1, 0, -1], "transition_levels": [{"charges": "+1/0", "above_valence_band_eV": 4.18, "below_conduction_band_eV": 0.5}, {"charges": "0/-1", "above_valence_band_eV": 4.43, "below_conduction_band_eV": 0.25}]}, "ground_state": {"method": "r²SCAN", "program": "our DFT code", "energy_above_hull_meV_per_atom": 0, "magnetic_order": "none"}, "notes_on_the_results": {"notes": ["VASP then ran HSE06 on three of the defect's structures and on the perfect cell, with the atoms held. Those are the states that were stable in r²SCAN or might become so, and the hybrid hasn't tested any other charge. The valence-band top is the perfect cell's highest level, moved by r²SCAN's step from its k-point to the true top, and the gap of 4.7 eV is HSE06's by our DFT code.", "As the Fermi level rises through the gap, the defect's charge goes from +1 to 0, then −1. (+1/0) lies 4.18 eV above the valence-band top and 0.50 eV below the conduction-band bottom. (0/−1) lies 4.43 eV above the valence-band top and 0.25 eV below the conduction-band bottom.", "Counting from the valence-band top, the study from r²SCAN's energies, in the same gap, has (+1/0) at 3.95 eV; (0/−1) at 4.45 eV.", "At a charge of +1, it has 1 B at 1.49 Å, where O had 1 B at 1.38 Å. At a charge of 0, with one unpaired electron and 44% of the atoms' spin on one B, it has 2 Na at 2.13 to 2.21 Å, 1 B at 2.21 Å and 3 K at 2.72 to 2.76 Å, where O had 1 B at 1.38 Å, 2 Na at 2.29 Å and 2 K at 2.80 Å, and lies 0.4 Å off the site. At a charge of −1, it has 2 Na at 2.06 to 2.14 Å, 3 K at 2.59 to 2.70 Å and 1 B at 2.61 Å, where O had 1 B at 1.38 Å, 1 Na at 2.29 Å and 2 K at 2.80 Å, and lies 0.7 Å off the site.", "HSE06 often makes so wide a gap too narrow, by a few tenths of an eV or, in the widest, by over 2 eV, so levels may lie further from one edge or both than is given, and one just inside the true gap may be missed."]}, "run_times": {"this_property": ["Our DFT code, r²SCAN single point (14 atoms, 54 k-points): 7 s on 4 vCPUs (AMD EPYC).", "Our DFT code, HSE06 single point (14 atoms, 36 k-points): 19 s on 16 vCPUs (AMD EPYC).", "Our DFT code, r²SCAN single point with band energies (14 atoms, 108 k-points, bands at 4 k-points): 9 s on 4 vCPUs (AMD EPYC).", "Our DFT code, r²SCAN DFPT Γ-point phonons, permittivity and Born charges with their ground state (14 atoms, 54 k-points, further k-points of its own for the field's response): 24 s on 16 vCPUs (AMD EPYC).", "pydefect, finite-size charge corrections, 12 runs: 2 to 3 s each on 4 vCPUs (AMD EPYC), summing to 25 s.", "Its runs, timed or not, include those on the perfect crystal, and the semilocal search for the defect's structures."]}}